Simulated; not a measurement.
{"formula": "TaMoIr2", "space_group": "I4/mmm", "property": "plasma frequency and Fermi velocity", "method": {"name": "r²SCAN", "program": "The DFT code and BoltzTraP2 26.3.1", "known_error": "In our tests on 28 metals, its plasma frequencies missed the measured ones by 13% in the median and were mostly too high, most of all in the magnets Fe and FeSn, at 1.7 and 2.6 times the measured."}, "notes": ["BoltzTraP2 interpolated the bands from 301 irreducible k-points. The sums over the Fermi surface are at 300 K, without spin–orbit coupling. The plasma frequency is Drude's, unscreened. All electrons are taken to have one mean free path λ, which isn't calculated. Correlations that make electrons heavier are left out."], "values": {"plasma_frequency_eV": 7.14, "rms_fermi_velocity_1e5_m_per_s": 6.56, "resistivity_times_mean_free_path_1e-16_ohm_m2": 6.87, "lowest_plasma_frequency_eV": 6.26, "highest_plasma_frequency_eV": 7.54, "resistivity_times_mean_free_path_along_best_axis_1e-16_ohm_m2": 6.0, "resistivity_times_mean_free_path_along_worst_axis_1e-16_ohm_m2": 9.72}, "structure": {"cell": {"a": 3.961, "c": 7.786}, "sites": [["Ta", "2a", 0, 0, 0], ["Mo", "2b", 0, 0, 0.5], ["Ir", "4d", 0, 0.5, 0.25]], "relaxed_in": "r²SCAN", "starting_structure": "a calculated one from the Alexandria database"}, "ground_state": {"method": "r²SCAN", "program": "dft", "energy_above_hull_meV_per_atom": 55, "magnetic_order": "none"}, "notes_on_the_results": {"notes": ["The plasma frequency is 7.54 eV in the ab plane and 6.26 along c, with a root mean square of 7.14. On their own k-mesh, these sums have 0.69 states per eV and atom at the Fermi level.", "The resistivity times λ is 6.00 × 10⁻¹⁶ Ω m² in the ab plane and 9.72 along c, with a harmonic mean of 6.87."]}, "run_times": {"this_property": ["r²SCAN single point with band energies, 3 runs (4 atoms, 800 k-points): from 7 s (bands at 114 k-points) to 15 s (bands at 320 k-points) on 4 vCPUs (Intel Xeon), summing to 33 s.", "BoltzTraP2, band interpolation and Boltzmann transport, 2 runs (4 atoms, 6 bands): 14 s (114 irreducible k-points) and 15 s (301 irreducible k-points) on 4 vCPUs (Intel Xeon).", "Together these used 4.1 vCPU-minutes."]}}